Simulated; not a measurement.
{"formula": "BaCaTe4", "space_group": "P4/nbm", "property": "point defect", "of": {"defect": "Te vacancy"}, "method": {"name": "DD-RSH-CAM supercell at one k-point, with the atoms held where r²SCAN+rVV10 left them after a search in PBEsol, and corrected for its size", "program": "VASP 6.6.1, with our DFT code for the band gap and the permittivities, and pydefect 0.10.1 for the correction", "known_error": "Seven anion vacancies' levels were 0.2 eV from measured ones on average."}, "notes": ["Charges from +2 to −2 were calculated, in a supercell of 48 atoms whose images lie 13.0 Å apart. There, at one mean-value k-point, away from Γ, VASP relaxed 16 defect structures with PBEsol, and then, with r²SCAN+rVV10, the best at each charge that the defect held. A relaxation stops, often at its first step in the second functional, once it is predicted to gain under 4 meV more in the first or 8 meV in the second, and that gain is counted. One that runs out of steps may have up to 50 meV left. The size correction (after Kumagai and Oba) uses a static permittivity of 10.6 to 14.0 by axis.", "Only the nearest neighbours are listed, so longer bonds may be left out."], "caution": "The crystal's structure or ground state is in some doubt; see the notes after the results.", "structure": {"origin_choice": 2, "cell": {"a": 7.005, "c": 8.461}, "sites": [["Ba", "2a", 0.25, 0.25, 0], ["Ca", "2b", 0.25, 0.25, 0.5], ["Te", "8m", 0.1091, 0.8909, 0.2734]], "relaxed_in": "r²SCAN+rVV10", "starting_structure": "a calculated one from the Alexandria database"}, "values": {"host_band_gap_eV": 0.97, "stable_charges": [0], "transition_levels": []}, "ground_state": {"method": "r²SCAN+rVV10", "program": "our DFT code", "energy_above_hull_meV_per_atom": 34, "magnetic_order": "none"}, "notes_on_the_results": {"notes": ["VASP then ran DD-RSH-CAM on two of the defect's structures and on the perfect cell, with the atoms held. Those are the states that were stable in r²SCAN or might become so, and the hybrid hasn't tested any other charge. The valence-band top is the perfect cell's highest level, moved by r²SCAN's step from its k-point to the true top, and the gap of 1.0 eV is DD-RSH-CAM's by our DFT code. These values leave out spin–orbit coupling, which narrows the ground state's gap by 0.05 eV. DD-RSH-CAM's share of exact exchange falls from 100% at short range to 12% at long range, which is the inverse of the crystal's electronic permittivity, and is half way between at 0.4 Å.", "The defect is neutral at every Fermi level, with no level found in the gap. No positive state was found to be stable in the gap. No negative state was found to be stable in the gap (though the crossing (0/−1) lies only 0.08 eV inside the conduction band).", "Counting from the valence-band top, the study from r²SCAN+rVV10's energies, in HSE06's gap of 0.9 eV, has no level in the gap.", "At a charge of 0, one Te atom nearby moves 1.5 Å, to lie between two empty sites, and then has 2 Te at 3.25 to 3.27 Å and 4 Ba at 3.80 to 3.85 Å.", "The remaining notes are on the crystal's structure and ground state.", "In r²SCAN+rVV10, a gap as narrow as this crystal's is often half the real one, or less."]}, "run_times": {"this_property": ["Our DFT code, r²SCAN DFPT permittivity and Born charges with their ground state (12 atoms, 64 k-points, further k-points of its own for the field's response): 39 s on 16 vCPUs (AMD EPYC).", "Our DFT code, RPA@r²SCAN dielectric matrix at one q-point with its ground state (12 atoms, 2 k-points, 1,732 empty bands, 150 eV screening cutoff): 47 s on 16 vCPUs (AMD EPYC).", "Our DFT code, DD-RSH-CAM single point (12 atoms, 32 k-points): 90 s on 16 vCPUs (AMD EPYC).", "Our DFT code, DD-RSH-CAM's screened stand-in single point with band energies (12 atoms, 32 k-points, bands at 1 k-point): 2.1 min on 16 vCPUs (Intel Xeon).", "Our DFT code, r²SCAN single point, 2 runs (12 atoms): 8 s (36 k-points) and 15 s (96 k-points) on 4 vCPUs.", "Our DFT code, r²SCAN single point with band energies, 3 runs (12 atoms): from 11 s (54 k-points, bands at 4 k-points) to 2.0 min (64 k-points, bands at 39 k-points) on 4 vCPUs, summing to 2.4 min.", "Our DFT code, HSE06 single point with band energies (12 atoms, 32 k-points, bands at 1 k-point): 91 s on 16 vCPUs (Intel Xeon 6975P-C).", "Our DFT code, r²SCAN DFPT Γ-point phonons, permittivity and Born charges with their ground state (12 atoms, 64 k-points, further k-points of its own for the field's response): 81 s on 16 vCPUs (AMD EPYC).", "pydefect, finite-size charge corrections, 15 runs: 2 to 3 s each on 4 vCPUs, summing to 31 s.", "Its runs, timed or not, include those on the perfect crystal, and the semilocal search for the defect's structures."]}}